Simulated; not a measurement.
{"formula": "Cs3Rb4NaCl8", "space_group": "R-3m", "property": "relaxed structure and formation energy", "method": {"name": "r²SCAN+rVV10", "program": "dft"}, "notes": ["A learned potential took the relaxation's first steps, and DFT finished it. No distortion of lower symmetry was looked for, except any that an order of spins or orbitals brings, so the crystal may be unstable against one.", "The hull is built from a list of measured and predicted phases of these elements, in the same method. Most of those were relaxed by a learned potential and then loosely by DFT, which in a few left the potential's cell as it was.", "A label such as Rb1 counts that element's sites, in the structure's order.", "The formation energy is relative to bcc Cs, bcc Rb, bcc Na and Cl₂ molecules.", "Our list of phases has no other structure of this formula, so none was compared.", "The gap of a halide in r²SCAN+rVV10 is typically 25 to 35% too narrow, by our tests."], "caution": "Some of these results are doubtful; see the notes after them.", "structure": {"cell": {"a": 9.356, "c": 22.849}, "sites": [["Cs", "9d", 0.5, 0, 0.5], ["Rb", "3a", 0, 0, 0], ["Rb", "9e", 0.5, 0, 0], ["Na", "3b", 0, 0, 0.5], ["Cl", "6c", 0, 0, 0.2561], ["Cl", "18h", 0.1543, 0.8457, 0.5825]], "relaxed_in": "r²SCAN+rVV10", "before_relaxation": {"source": "a calculated one from the Alexandria database", "space_group": "C2/m", "cell": {"a": 16.579, "b": 9.542, "c": 9.516, "beta": 125.01}, "sites": [["Cs", "2a", 0, 0, 0], ["Cs", "4e", 0.25, 0.25, 0], ["Rb", "2c", 0, 0, 0.5], ["Rb", "2d", 0, 0.5, 0.5], ["Rb", "4f", 0.25, 0.25, 0.5], ["Na", "2b", 0, 0.5, 0], ["Cl", "4i", 0.249, 0, 0.7395], ["Cl", "4i", 0.2554, 0, 0.2661], ["Cl", "8j", 0.0045, 0.2726, 0.2408]]}}, "values": {"formation_energy_eV_per_atom": -2.228, "energy_above_hull_meV_per_atom": 59, "cohesive_energy_eV_per_atom": 3.31, "band_gap_eV": 5.25, "density_g_per_cm3": 3.01, "volume_Å3_per_atom": 36.09, "magnetic_order": "none", "dimensions_of_bonding": 3, "is_polar": false, "nearest_neighbours_Å": {"Na–Cl": 3.13, "Rb–Cl": 3.23, "Cs–Cl": 3.38}, "neighbours": {"Cs": "6 Cl (4 at 3.38 and 2 at 3.39 Å) [CsCl₆ octahedron, angles 84 to 96°]", "Rb1": "6 Cl at 3.48 Å [RbCl₆ octahedron]", "Rb2": "6 Cl (2 at 3.23 and 4 at 3.24 Å) [RbCl₆ octahedron, angles 84 to 96°]", "Na": "6 Cl at 3.13 Å [NaCl₆ octahedron]", "Cl1": "3 Rb at 3.23 Å and 3 Cs at 3.39 Å", "Cl2": "1 Na at 3.13 Å, 3 Rb (2 at 3.24 and 1 at 3.48 Å) and 2 Cs at 3.38 Å"}, "lowest_mixture_of_other_formulas": [{"formula": "RbCl", "space_group": "Pm-3m", "share_of_atoms": 0.5, "formation_energy_eV_per_atom": -2.282, "structure_is_from": "the Materials Project"}, {"formula": "CsCl", "space_group": "Pm-3m", "share_of_atoms": 0.375, "formation_energy_eV_per_atom": -2.341, "structure_is_from": "the Materials Project"}, {"formula": "NaCl", "space_group": "Fm-3m", "share_of_atoms": 0.125, "formation_energy_eV_per_atom": -2.147, "structure_is_from": "the Materials Project"}], "energy_above_that_mixture_meV_per_atom": 59}, "notes_on_the_results": {"notes": ["The crystal's relaxation began in space group C2/m with 16 atoms in the primitive cell, and ended within 0.03 Å of the higher symmetry of space group R-3m.", "The RbCl in the mixture lies 5 meV per atom below its usual form, which is in space group Fm-3m (COD 9009736).", "No moments survive from a start with parallel spins.", "Whether the band gap is direct is left open, since the calculated cell is nearly 4 copies of a smaller one, whose bands it folds together."], "on_the_method": {"known_error": "On compounds with a large volume per atom in our tests, it missed measured formation enthalpies by 0.06 eV per atom and volumes by 1.7% on average. Its competing phases and elements may have used any of our builds. Put on one zero, their energies agreed within 0.13 meV per atom in nine of ten, but about one magnetic run in fifty ended in another state."}}, "run_times": {"relaxation_and_ground_state": ["The learned potential PET-MAD, first guess at the structure, which DFT may not use (16 atoms): 11 s on 4 vCPUs (AMD EPYC).", "r²SCAN+rVV10 single point (16 atoms, 16 k-points, spin-polarised): 19 s on 4 vCPUs (Intel Xeon).", "r²SCAN+rVV10 relaxation, 2 runs (16 atoms): 10 s (4×4×4 k-mesh, 2 steps) and 13 s (16 k-points, 7 steps) on 16 vCPUs (Intel Xeon).", "r²SCAN+rVV10 single point with band energies, 2 runs (16 atoms, 16 k-points): 15 s (bands at 20 k-points) and 17 s (bands at 68 k-points) on 16 vCPUs (Intel Xeon).", "Together these used 17 vCPU-minutes."]}}